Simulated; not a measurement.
{"formula": "Be2B", "space_group": "Fm-3m", "property": "Bader charges", "method": {"name": "r²SCAN, with Bader's analysis of the density", "program": "our DFT code", "known_error": "In our tests on over 100 crystals, our DFT code's and VASP's mean charges of an element differed by 0.01 e in the median, and by about 0.3 e at most, in perchlorates, where our DFT code's match a calculation with all the electrons."}, "notes": ["A Bader charge is not an oxidation state: in a salt it's usually smaller, and in an alloy it also counts how the atoms share the space.", "Our own script averages the atoms' charges, and gives any maximum of the density on a bond between two like atoms of a non-metal or metalloid to those atoms.", "Electrons between the atoms, as in an electride, count as an atom's unless the density has a maximum there.", "The remaining notes are on the crystal's structure and ground state.", "A real form can lie above another if it is made at high pressure or temperature. DFT can also misrank two forms, as r²SCAN puts rutile above anatase, and hcp Co above bcc."], "caution": "The crystal's structure or ground state is in some doubt; see the notes after the results.", "structure": {"cell": {"a": 4.571}, "sites": [["Be", "8c", 0.25, 0.25, 0.25], ["B", "4a", 0, 0, 0]], "relaxed_in": "r²SCAN", "starting_structure": "a measured one from the Crystallography Open Database"}, "values": {"mean_charges_e": {"Be": 1.6, "B": -3.2}, "mean_basin_volumes_Å3": {"Be": 1.9, "B": 20.0}}, "ground_state": {"method": "r²SCAN", "program": "our DFT code", "energy_above_hull_meV_per_atom": 106, "magnetic_order": "none"}, "notes_on_the_results": {"notes": ["The remaining notes are on the crystal's structure and ground state.", "Its volume ends 6% smaller than in the measured structure from which it began, which is beyond the usual error.", "Another structure of this formula, one from Alexandria in space group I4/mmm, lies 50 meV per atom below the crystal."]}, "run_times": {"this_property": ["Our DFT code, r²SCAN single point with Bader charges (3 atoms, 21×21×21 k-mesh): 3 s on 4 vCPUs (AMD EPYC)."]}}